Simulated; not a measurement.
{"formula": "Sr2Ga3Al5", "space_group": "Ibam", "property": "optical response and colour of a metal", "method": {"name": "r²SCAN", "program": "dft", "known_error": "In our tests on 21 metals, its reflectance near 633 nm missed the measured one by 4 percentage points in the median, but by 19 to 28 in copper, TiN and AuAl₂, and in an earlier test by 38 in VN."}, "notes": ["The spectrum is that of independent particles, without local fields or spin–orbit coupling. The free electrons' damping isn't calculated, but taken as 0.1 eV. The transitions between bands are smeared by 0.1 eV, and their lifetimes, which would smooth peaks and dips, are left out.", "A reflectance is a flat surface's at normal incidence, and the colour is that of its mirror reflection in daylight. They and ε are means over polarisations. The film is free-standing and has that mean ε, and the sunlight is AM1.5G. The sphere is far smaller than the wavelength, and a value for a range is a mean over photon energy.", "The lowest plasmon is taken as the first energy at which ε₁ rises through zero with an ε₂ under 2, or under 5 if that zero is sharp. The strongest peak of energy loss can lie far higher. Over 8 eV ε₁ often grazes zero, so the plasmon can be many eV wide, and another zero could have counted. Its energy hasn't been tested against measurement."], "values": {"unscreened_plasma_energy_of_free_electrons_eV": 3.76, "least_unscreened_plasma_energy_over_polarisations_eV": 2.24, "polarisation_of_plasmon_and_onset": "along c", "lowest_plasmon_eV": 13.0, "interband_onset_eV": null, "reflectance_percent": {"450 nm": 64, "550 nm": 59, "633 nm": 58, "650 nm": 57}, "permittivity_at_633_nm": {"ε1": 8.2, "ε2": 32}, "interband_ε2": {"0.5 eV": 31, "0.75 eV": 33, "1 eV": 24, "1.25 eV": 21, "1.5 eV": 25, "2 eV": 32, "3 eV": 21, "5 eV": 4.3}, "colour_CIELAB": {"L*": 82, "a*": 1, "b*": -3, "C*": 3}, "sunlight_absorbed_by_an_opaque_piece_percent": 40, "daylight_through_a_10_nm_film_percent": 13, "width_of_hyperbolic_range_eV": 0.03, "absorption_of_a_small_sphere_in_water_um2_per_um3": {"400 to 700 nm": 9.3, "700 to 1350 nm": 4.3}, "mean_interband_ε2_from_800_to_2500_nm": 26}, "structure": {"cell": {"a": 10.963, "b": 12.51, "c": 6.245}, "sites": [["Sr", "8j", 0.2422, 0.1251, 0], ["Ga", "4a", 0, 0, 0.25], ["Ga", "8j", 0.1387, 0.3804, 0], ["Al", "4b", 0.5, 0, 0.25], ["Al", "8g", 0, 0.2624, 0.25], ["Al", "8j", 0.128, 0.8718, 0]], "relaxed_in": "r²SCAN", "starting_structure": "a calculated one from the Alexandria database"}, "ground_state": {"method": "r²SCAN", "program": "dft", "energy_above_hull_meV_per_atom": 12, "magnetic_order": "none"}, "notes_on_the_results": {"notes": ["The free electrons' plasma energy is 3.76 eV (2.2 along a, 4.1 along b and 4.5 along c). The plasmon is given for light polarised along c, where the crystal conducts best. That polarisation's ε₁ first rises through zero at 1.29 eV, but with an ε₂ of 19 that is too damped to count as a plasmon. The lowest zero that is sharp, or has little loss, is the plasmon at 13.00 eV.", "Up to 8 eV, the mean ε₂ of the transitions between bands has a local peak of 32 at 2.0 eV. For light polarised along c, the ε₂ of the transitions between bands is already over 1 at 0.3 eV, the lowest energy that is looked at, so no onset is given. A clear window, in which it stays under 1 just above the plasmon, is looked for only where the plasmon lies under 5 eV.", "At 633 nm, depending on the polarisation, it reflects 59% along a, 56% along b and 58% along c, a contrast of 3 points.", "The absorption of a small sphere of it in water has no strong, clear peak between 0.5 and 5 eV, but rises to 81 μm² per μm³ by 5 eV. The sphere's plasmon needs ε₁ near −3.5 and a small ε₂.", "From 0.45 eV to 1.29 eV, ε₁ is negative for one polarisation and positive for another, and that is the widest of several such stretches. But to count as hyperbolic it has to be larger in size than ε₂ in both, and no such range is 0.05 eV wide. Within that stretch it comes nearest at 0.55 eV, where ε is 13 + 12i along a, −25 + 49i along b and −63 + 57i along c."]}, "run_times": {"this_property": ["r²SCAN single point with independent-particle optics (20 atoms, 144 k-points, 216 bands, k·p interpolation between the k-points): 83 s on 16 vCPUs (AMD EPYC)."]}}